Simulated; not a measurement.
{"formula": "MgCO3", "space_group": "R-3c", "property": "relaxed structure and ground state", "method": {"name": "PBE0", "program": "dft", "in_general": "The crystal is relaxed with density functional theory in a plane-wave PAW code, using PBE0, a hybrid functional with a quarter of exact exchange, with spin. DFT starts from a learned potential's guess (PET-MAD or PET-OMat) where that lies near the starting structure, and from the starting structure too where the guess goes far. A few collinear magnetic orders are tried wherever a moment survives, and the relaxation keeps the starting symmetry unless such an order lowers it. All this is at 0 K, for perfectly ordered crystals, without zero-point energy, spin–orbit coupling, a Hubbard U or long-range dispersion forces. Here r²SCAN relaxes each crystal first and searches its magnetic orders. PBE0 then relaxes it again on a coarser k-mesh, and its energy is corrected to the usual mesh by the change that r²SCAN shows between the two. In HSE06, where we tested it, that leaves an error of about 2 meV per atom in an insulator, and up to 20 in a metal. Where both functionals give a crystal no moments and a gap of over 0.15 eV, and r²SCAN shows that the coarser mesh displaces its structure, that is corrected in the same way."}, "values": {"volume_Å3_per_atom": 9.33, "density_g_per_cm3": 3.0, "formation_energy_eV_per_atom": -2.125, "band_gap_eV": 7.97, "least_direct_gap_eV": 8.55, "magnetic_order": "none"}, "structure": {"cell": {"a": 4.633, "c": 15.055}, "sites": [["Mg", "6b", 0, 0, 0], ["C", "6a", 0, 0, 0.25], ["O", "18e", 0.2759, 0, 0.25]], "relaxed_in": "PBE0", "starting_structure": "a measured one from the Crystallography Open Database", "before_relaxation": {"space_group": "R-3c", "cell": {"a": 4.635, "c": 15.019}, "sites": [["Mg", "6b", 0, 0, 0], ["C", "6a", 0, 0, 0.25], ["O", "18e", 0.2778, 0, 0.25]]}}, "measured": ["Measured at 297 K: a = 4.635 Å and c = 15.019 Å (Markgraf and Reeder, American Mineralogist 70, 590, 1985; COD 9000971). The relaxed volume is 0.1% larger. In the measured cell, the relaxed fractional coordinates put every atom within 0.01 Å of its measured place."], "notes_on_the_results": {"notes": ["Relaxed MgCO₃: space group R-3c, 10 atoms in the primitive cell, 9.33 Å³ per atom, 3.00 g/cm³", "Neighbours: Mg has 6 O at 2.11 Å [MgO₆ octahedron]. C has 3 O at 1.28 Å. O has 1 C at 1.28 Å and 2 Mg at 2.11 Å. The shortest Mg–Mg distance is 3.67 Å.", "Formation energy: −2.125 eV per atom, from hcp Mg (space group P6_3/mmc), graphite (space group P6_3/mmc) and O₂ molecules.", "Magnetism: no moments.", "r²SCAN had relaxed the crystal to 9.28 Å³ per atom.", "Band gap (PBE0): 7.97 eV, indirect, from a point near k = (0.31, 0.31, 0) to a point near k = (0, 0, 1). The least direct gap is 8.55 eV, at a point near k = (0.02, 0.02, 0.67). On this structure r²SCAN's gap is 5.85 eV, and its least direct gap is 6.51 eV. Here k is in the reciprocal axes of the conventional cell."]}, "run_times": {"this_calculation": ["r²SCAN single point, 4 runs (10 atoms): from 5 s (50 k-points) to 20 s (100 k-points, spin-polarised) on 4 vCPUs (Intel Xeon), summing to 37 s.", "r²SCAN relaxation (10 atoms, 100 k-points, 5 steps): 38 s on 4 vCPUs (Intel Xeon).", "PBE0 relaxation (10 atoms, 50 k-points, 5 steps): 26 s on 16 vCPUs (Intel Xeon).", "r²SCAN single point with band energies, 3 runs (10 atoms, 108 k-points): from 4 s (bands at 11 k-points) to 9 s (bands at 92 k-points) on 4 vCPUs (Intel Xeon), summing to 21 s.", "PBE0 single point with band energies (10 atoms, 4×4×4 k-mesh, bands at 4 k-points): 57 s on 16 vCPUs (Intel Xeon).", "Together these used 29 vCPU-minutes."]}}